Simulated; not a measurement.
{"formula": "C6H2Cl3OTl", "space_group": "C2/c", "property": "band gap", "method": {"name": "HSE06, without phonons or spin–orbit coupling, but for the values that name the coupling", "program": "dft", "known_error": "In our tests on ten halides of Tl or Pb, HSE06 without spin–orbit coupling missed the measured gap by 0.3 eV on average, either way."}, "notes": ["HSE06's band edges were sought on its k-mesh, at points where the ground state's bands lie at or near their edges, and where its own levels pointed to a narrower gap. So a place that symmetry doesn't fix is usually taken from those bands, and is only rough.", "The change that spin–orbit coupling makes to the gap is from HSE06 made self-consistent with it.", "HSE06's band edges weren't searched for again with the coupling, so its gap with that may really be narrower.", "In our tests on five halides of Tl or Pb, HSE06's gap with the coupling was 0.4 to 1.0 eV narrower than the measured one.", "Coordinates of k are in the reciprocal axes of the conventional cell."], "caution": "The crystal's structure or ground state is in some doubt; see the notes after the results.", "values": {"band_gap_eV": 3.36, "gap_type": "indirect", "valence_top_at": "zone-boundary point k = (1, 0, 0)", "conduction_bottom_at": "near k = (0, 0.5, 0)", "least_direct_gap_eV": 3.4, "least_direct_gap_at": "near k = (0, 0.5, 0)", "band_gap_with_spin_orbit_eV": 3.16, "least_direct_gap_with_spin_orbit_eV": 3.2}, "structure": {"cell": {"a": 30.305, "b": 3.744, "c": 16.165, "beta": 121.79}, "sites": [["Tl", "8f", 0.0125, 0.2153, 0.1179], ["H", "8f", 0.1813, 0.3547, 0.9444], ["H", "8f", 0.2141, 0.2658, 0.7222], ["C", "8f", 0.0995, 0.3952, 0.0327], ["C", "8f", 0.1188, 0.3385, 0.9706], ["C", "8f", 0.1371, 0.4572, 0.6238], ["C", "8f", 0.1692, 0.409, 0.9952], ["C", "8f", 0.1878, 0.3807, 0.6514], ["C", "8f", 0.2035, 0.4502, 0.5866], ["O", "8f", 0.0516, 0.326, 0.0074], ["Cl", "8f", 0.0756, 0.1749, 0.8539], ["Cl", "8f", 0.1187, 0.3571, 0.7064], ["Cl", "8f", 0.2331, 0.1468, 0.3789]], "relaxed_in": "r²SCAN+rVV10", "starting_structure": "a measured one from the Crystallography Open Database"}, "ground_state": {"method": "r²SCAN+rVV10", "program": "dft", "energy_above_hull_meV_per_atom": 316, "band_gap_eV": 2.74, "band_gap_with_spin_orbit_eV": 2.53, "magnetic_order": "none"}, "notes_on_the_results": {"notes": ["The remaining notes are on the crystal's structure and ground state.", "The ground state's band edges weren't searched for again with spin–orbit coupling, so its gap with that may be too wide."]}, "run_times": {"this_property": ["HSE06 single point with band energies (52 atoms, 12 k-points, bands at 5 k-points): 45 s on 32 vCPUs (AMD EPYC).", "HSE06 single point with band energies (52 atoms, 5 k-points, bands at 2 k-points): 29 s on 16 vCPUs (AMD EPYC).", "HSE06+SOC single point with band energies (52 atoms, 5 k-points, bands at 2 k-points): 2.0 min on 32 vCPUs (AMD EPYC).", "Together these used 97 vCPU-minutes."]}}